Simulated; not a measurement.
{"material": "amorphous Ba₀.₇Ta₀.₃O₁.₄₅ on Si₃Ge", "family": "amorphous insulators on silicon, germanium and other cubic channels", "design": {"channel": "Si3Ge", "host": "Ba", "guest": "Ta", "share": 0.3, "nitrogen": 0}, "what": "one cell of amorphous Ba₀.₇Ta₀.₃O₁.₄₅", "formula": "Ba28Ta12O58", "method": "Quenched from the melt with the learned potential PET-MAD, which also gave the vibrations, and relaxed with its cell in r²SCAN (our DFT code). The gap with vibrations is from one snapshot, so its difference from the gap at rest is noisy. A gap is at Γ. It passes over one filled level for every 20 anions, and up to as many empty ones that are spread over fewer than ten atoms. Our DFT code is version 0.2.0, and VASP is version 6.6.1, in our patched build r10. PET-MAD gives forces in two ways, as the gradient of its energy and by a quicker direct prediction, which needn't agree with it. This cell was quenched with the gradient, and the glasses in the method's own check against measurements with the direct forces. The optical permittivity is from r²SCAN in VASP.", "check_against_measurements": {"summary": "This method failed its check, against internal photoemission from one group on 12 channels and photoemission from seven groups on silicon. Between channels, a change in the insulator's conduction edge over the channel's valence edge was 0.68 eV off (root mean square), where 0.5 was allowed and predicting no change gives 0.70. A change of insulator was 0.69 eV off for electrons, against 0.64, and 0.87 for holes, against 0.92. Without silica, both were about twice as far off as predicting no change. Against internal photoemission, the conduction edges of insulators other than silica lay 0.5 eV too low on silicon, on average, and 0.5 eV too high on germanium. Barriers for holes were 0.7 eV too high on average, and Al₂O₃'s and HfO₂'s on silicon 0.9 to 2.3 eV too high. Nine of the alloy channels weren't compared, SiGe among them. The channel's gap, which the barrier for electrons subtracts, is unchecked, as are the density, the permittivity and the bonds.", "properties": {}}, "caveats": ["By our own rule, a cell is partly crystallised if its cations' strongest Bragg peak is over half a perfect crystal's. Glassy ones have 0.15 to 0.4 of it, and some lie between.", "The hybrid's gaps of these glasses can miss those of real films by about 2 eV either way. Silica's is 9.9 eV against a measured 8.9 (Afanas'ev and Stesmans, 2000)."], "quench_ps": 13.8, "partly_crystallised": false, "density_g_cm3": 5.483, "optical_permittivity_zz": 3.116, "gap_ev": {"r2scan": 3.446, "hse06": 4.315, "dielectric_dependent_pbe0": 5.626, "dielectric_dependent_pbe0_with_vibrations": 5.581}, "cations": {"Ba": {"anions_around": 5.679, "median_bond_angstrom": 2.689}, "Ta": {"anions_around": 4.583, "median_bond_angstrom": 1.882}}, "largest_force_left_ev_angstrom": 0.038, "structure_from_learned_potential": {"lattice_angstrom": [[12.986, 0.0, 0.0], [0.0, 12.986, 0.0], [0.0, 0.0, 12.986]], "sites_fractional": [["O", 0.0511, 0.6964, 0.1364], ["Ba", 0.9709, 0.9047, 0.2001], ["Ba", 0.2544, 0.8118, 0.3801], ["Ba", 0.6225, 0.3136, 0.5091], ["O", 0.8947, 0.4587, 0.9864], ["O", 0.3036, 0.23, 0.3489], ["Ta", 0.0093, 0.1073, 0.9951], ["Ba", 0.7487, 0.659, 0.2192], ["Ba", 0.8857, 0.0986, 0.745], ["Ta", 0.7595, 0.4205, 0.011], ["O", 0.7705, 0.1094, 0.5548], ["O", 0.4705, 0.5882, 0.8925], ["Ba", 0.9294, 0.667, 0.977], ["Ba", 0.4207, 0.4101, 0.0075], ["O", 0.7158, 0.3757, 0.8806], ["O", 0.8924, 0.9699, 0.381], ["O", 0.019, 0.1982, 0.8742], ["O", 0.253, 0.3704, 0.827], ["Ba", 0.1687, 0.3759, 0.4067], ["O", 0.317, 0.0694, 0.7124], ["Ba", 0.421, 0.5988, 0.2452], ["Ba", 0.3172, 0.6869, 0.836], ["O", 0.6942, 0.8345, 0.789], ["O", 0.5342, 0.2997, 0.8529], ["O", 0.3494, 0.4397, 0.3493], ["Ta", 0.6907, 0.5764, 0.5159], ["O", 0.4691, 0.9641, 0.5685], ["O", 0.3429, 0.2782, 0.1489], ["O", 0.9217, 0.7135, 0.2895], ["Ba", 0.7674, 0.9555, 0.9843], ["O", 0.0557, 0.4478, 0.7502], ["O", 0.7017, 0.1168, 0.8522], ["Ba", 0.2683, 0.9212, 0.0978], ["O", 0.7326, 0.6778, 0.4209], ["O", 0.1308, 0.0394, 0.0266], ["O", 0.2642, 0.5611, 0.6868], ["Ba", 0.0793, 0.0536, 0.438], ["O", 0.9089, 0.0788, 0.1033], ["O", 0.2103, 0.3487, 0.6086], ["O", 0.5149, 0.2458, 0.3333], ["Ta", 0.7656, 0.0305, 0.432], ["Ba", 0.4251, 0.0794, 0.3956], ["O", 0.7535, 0.3175, 0.1085], ["Ta", 0.6584, 0.2402, 0.796], ["O", 0.5862, 0.7789, 0.2384], ["Ba", 0.6081, 0.7045, 0.9679], ["O", 0.0147, 0.1466, 0.6048], ["O", 0.6337, 0.0194, 0.3682], ["Ba", 0.1486, 0.176, 0.7286], ["O", 0.9385, 0.0102, 0.9092], ["O", 0.8034, 0.6685, 0.6205], ["Ta", 0.3395, 0.9538, 0.6316], ["O", 0.6274, 0.9935, 0.1293], ["O", 0.0504, 0.2331, 0.0799], ["O", 0.7869, 0.7764, 0.0608], ["O", 0.7494, 0.6144, 0.8339], ["O", 0.793, 0.1672, 0.357], ["O", 0.0486, 0.2288, 0.3593], ["Ba", 0.6373, 0.9914, 0.6711], ["O", 0.4104, 0.7065, 0.4103], ["O", 0.7397, 0.9093, 0.5189], ["O", 0.2073, 0.663, 0.2383], ["O", 0.6015, 0.504, 0.4323], ["O", 0.4893, 0.417, 0.1915], ["Ba", 0.4052, 0.2591, 0.714], ["Ba", 0.9177, 0.2552, 0.216], ["Ba", 0.4102, 0.5459, 0.5258], ["Ta", 0.1945, 0.4409, 0.7163], ["O", 0.4205, 0.9484, 0.2443], ["Ba", 0.8955, 0.7794, 0.4765], ["Ta", 0.7841, 0.7267, 0.7518], ["O", 0.7689, 0.4588, 0.5606], ["Ba", 0.8586, 0.4554, 0.7416], ["O", 0.7757, 0.2781, 0.7136], ["Ba", 0.8957, 0.2603, 0.5071], ["O", 0.1526, 0.9606, 0.2593], ["Ba", 0.5747, 0.5001, 0.7666], ["Ta", 0.4058, 0.3266, 0.2726], ["O", 0.4942, 0.394, 0.6205], ["Ba", 0.6528, 0.1699, 0.2146], ["O", 0.474, 0.8433, 0.0533], ["O", 0.691, 0.5362, 0.0575], ["O", 0.242, 0.754, 0.0134], ["O", 0.25, 0.9654, 0.5197], ["O", 0.0879, 0.7153, 0.4116], ["O", 0.9105, 0.7615, 0.798], ["Ta", 0.5332, 0.8943, 0.1708], ["O", 0.5854, 0.186, 0.6833], ["O", 0.2993, 0.5476, 0.0869], ["O", 0.5911, 0.6307, 0.6049], ["Ba", 0.0824, 0.3807, 0.9594], ["Ba", 0.5703, 0.8103, 0.4446], ["Ba", 0.1903, 0.1624, 0.2003], ["O", 0.3313, 0.8346, 0.7052], ["Ta", 0.0554, 0.6504, 0.2868], ["O", 0.115, 0.5753, 0.9782], ["O", 0.0408, 0.5111, 0.3049], ["Ta", 0.1899, 0.6411, 0.0818]]}, "structure_after_r2scan": {"lattice_angstrom": [[13.388, 0.025, 0.105], [0.025, 11.928, 0.532], [0.105, 0.532, 13.195]], "sites_fractional": [["O", 0.0488, 0.6839, 0.1503], ["Ba", 0.9864, 0.915, 0.2189], ["Ba", 0.2173, 0.7628, 0.4526], ["Ba", 0.6161, 0.288, 0.5328], ["O", 0.9033, 0.4687, 0.0237], ["O", 0.2964, 0.2334, 0.3428], ["Ta", 0.0263, 0.0886, 0.9905], ["Ba", 0.7485, 0.6521, 0.2088], ["Ba", 0.9023, 0.0693, 0.7401], ["Ta", 0.7756, 0.4248, 0.9941], ["O", 0.7556, 0.1199, 0.5389], ["O", 0.477, 0.5887, 0.9043], ["Ba", 0.9501, 0.7328, 0.9728], ["Ba", 0.4941, 0.4107, 0.0282], ["O", 0.7656, 0.3745, 0.8629], ["O", 0.8942, 0.9766, 0.3893], ["O", 0.0361, 0.1676, 0.8545], ["O", 0.2613, 0.4468, 0.8101], ["Ba", 0.171, 0.3853, 0.3908], ["O", 0.3197, 0.095, 0.7107], ["Ba", 0.4319, 0.6247, 0.2466], ["Ba", 0.308, 0.6671, 0.8746], ["O", 0.6734, 0.7785, 0.7818], ["O", 0.5726, 0.3119, 0.8729], ["O", 0.3526, 0.4527, 0.3484], ["Ta", 0.6784, 0.57, 0.4986], ["O", 0.4657, 0.9667, 0.5822], ["O", 0.3854, 0.2794, 0.1578], ["O", 0.9096, 0.723, 0.2867], ["Ba", 0.7745, 0.9929, 0.0219], ["O", 0.0659, 0.4458, 0.7153], ["O", 0.7331, 0.099, 0.8499], ["Ba", 0.2581, 0.8757, 0.1482], ["O", 0.7248, 0.6818, 0.4043], ["O", 0.1329, 0.0088, 0.0536], ["O", 0.2362, 0.6234, 0.6339], ["Ba", 0.0815, 0.0579, 0.4373], ["O", 0.9239, 0.0843, 0.0958], ["O", 0.2468, 0.3799, 0.5983], ["O", 0.5019, 0.2371, 0.3679], ["Ta", 0.7641, 0.0373, 0.4231], ["Ba", 0.3898, 0.0593, 0.3995], ["O", 0.7521, 0.3044, 0.0864], ["Ta", 0.6746, 0.2337, 0.7999], ["O", 0.5844, 0.7875, 0.2262], ["Ba", 0.6049, 0.7311, 0.9661], ["O", 0.0104, 0.1702, 0.587], ["O", 0.6438, 0.0201, 0.3516], ["Ba", 0.1463, 0.2001, 0.6976], ["O", 0.9533, 0.9672, 0.9315], ["O", 0.7845, 0.6429, 0.6252], ["Ta", 0.3423, 0.9606, 0.6531], ["O", 0.6059, 0.0303, 0.1131], ["O", 0.0631, 0.2323, 0.044], ["O", 0.7797, 0.78, 0.0518], ["O", 0.8551, 0.6311, 0.8286], ["O", 0.7935, 0.1838, 0.3383], ["O", 0.0631, 0.2273, 0.323], ["Ba", 0.6419, 0.9767, 0.6686], ["O", 0.3919, 0.7215, 0.4028], ["O", 0.729, 0.902, 0.5115], ["O", 0.1592, 0.5789, 0.2729], ["O", 0.5878, 0.4965, 0.4252], ["O", 0.5135, 0.4286, 0.2172], ["Ba", 0.4146, 0.2751, 0.7641], ["Ba", 0.9341, 0.2837, 0.1864], ["Ba", 0.4145, 0.5348, 0.5224], ["Ta", 0.1994, 0.482, 0.6863], ["O", 0.4151, 0.9621, 0.2366], ["Ba", 0.8834, 0.7734, 0.478], ["Ta", 0.7972, 0.7322, 0.7339], ["O", 0.7667, 0.4472, 0.5314], ["Ba", 0.8717, 0.4503, 0.7017], ["O", 0.7602, 0.2788, 0.6921], ["Ba", 0.8914, 0.2881, 0.4652], ["O", 0.1542, 0.9147, 0.3046], ["Ba", 0.5908, 0.5309, 0.7652], ["Ta", 0.4144, 0.3308, 0.2873], ["O", 0.5088, 0.4046, 0.6514], ["Ba", 0.6382, 0.1994, 0.2263], ["O", 0.4608, 0.8537, 0.054], ["O", 0.6785, 0.5306, 0.0212], ["O", 0.2893, 0.6579, 0.1025], ["O", 0.2489, 0.9585, 0.5485], ["O", 0.0453, 0.6472, 0.4328], ["O", 0.8776, 0.8537, 0.6981], ["Ta", 0.5224, 0.914, 0.1599], ["O", 0.5795, 0.1707, 0.7182], ["O", 0.167, 0.4308, 0.1169], ["O", 0.5831, 0.6397, 0.5792], ["Ba", 0.0779, 0.4082, 0.933], ["Ba", 0.5654, 0.8229, 0.4329], ["Ba", 0.2052, 0.2034, 0.1707], ["O", 0.3358, 0.8422, 0.7495], ["Ta", 0.016, 0.6156, 0.3006], ["O", 0.1289, 0.6141, 0.9757], ["O", 0.9561, 0.4764, 0.3085], ["Ta", 0.1652, 0.5865, 0.1156]]}, "run_times": ["r²SCAN and HSE06 on the channel's crystal in our DFT code (8 atoms): 120 s on 16 vCPUs (Intel Xeon).", "melt and quench of the insulator on the channel with PET-MAD, 10 runs (202 atoms): 482 to 1,589 s each on 16 vCPUs (AMD EPYC, Intel Xeon).", "r²SCAN relaxation of the stack in our DFT code, 10 runs (202 atoms): 162 to 813 s each on 16 vCPUs (AMD EPYC, Intel Xeon).", "melt, quench and vibrations of the glass with PET-MAD, on its energy's gradient, 6 runs (98 atoms): 1,800 to 1,839 s each on 4 vCPUs (Intel Xeon).", "r²SCAN relaxation of the glass in our DFT code, 6 runs (98 atoms): 556 to 1,153 s each on 16 vCPUs (AMD EPYC, Intel Xeon).", "levels of the glass in our DFT code, once with HSE06 and twice with dielectric-dependent PBE0, 6 runs (98 atoms): 364 to 1,036 s each on 16 vCPUs (AMD EPYC, Intel Xeon)."]}